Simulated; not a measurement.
{"series": "on hydroxylated monoclinic HfO₂(-111), with 2.3 terminal OH, 2.3 bridging OH and 2.3 H₂O per nm²: a precursor of Zr binds at O–H and loses NMe₂ as HNMe₂", "what_changes": "the rest of the precursor", "about": "These values are gathered from the members' own records, and the series may have further members that aren't given here. A pair of members is compared in the methods that have both. The methods disagree on it if two put it in opposite orders, each by more than any stated margin, and it's otherwise too close to tell if one is within that margin. Signs are counted likewise. A percentage is null where the mean size is within the margin. Agreement between methods doesn't show that they're right.", "quantities": [{"quantity": "the barrier from the lowest earlier minimum on the surface to the saddle, in eV", "methods_and_checks": ["Plane-wave PAW DFT on slabs in the DFT code, with no zero-point terms. A learned potential proposed the structures, r²SCAN+rVV10 converged them, and any other method is a single point on those. This sort of step missed our check against measurements. Against 4 measured apparent activation energies, of silanes with silica's OH and of water with Al–CH₃, with zero-point terms added, r²SCAN+rVV10 was off by 0.27 eV on average (31% of their mean size), and too low in 2. On the same structures the error was 0.26 eV (30%) in HSE06-D3(BJ), 0.28 eV (33%) in rev-vdW-DF2, 0.48 eV (56%) in RPBE. Of 5 differences over 0.3 eV between those cases, r²SCAN+rVV10 had the right sign in 3, and was off by 0.45 eV (55%) on average. One reference was measured in supercritical CO₂, and one is our slope through two measured rates. No barrier of a metal precursor, or on a nitride, was checked. As a rough test of energies, one molecule's ligand exchanges in r²SCAN+rVV10 released this share of a whole cycle's measured heat, which includes the film's condensation: 72% for Al₂O₃. RPBE has no dispersion term, so can put a state that dispersion binds, as it does a large adsorbed molecule, far too high. The methods' agreement is therefore also counted without it."], "members": [{"member": "Zr(NMe₂)₄", "note": "Its own record lists a doubt.", "r²SCAN+rVV10": 0.14, "HSE06-D3(BJ)": 0.2, "rev-vdW-DF2": 0.04, "RPBE": 0.04, "ωB97M-V": 0.23}, {"member": "ZrCp(NMe₂)₃", "note": "Its own record lists a doubt.", "r²SCAN+rVV10": 0.2, "HSE06-D3(BJ)": 0.2, "rev-vdW-DF2": 0.2, "RPBE": 0.16, "ωB97M-V": 0.17}], "agreement": {"margin": 0.03, "all methods but RPBE": {"on_each_member's_sign": {"agree": 2, "disagree": 0}, "on_each_pair's_order": {"agree": 0, "disagree": 1}}, "all methods": {"on_each_member's_sign": {"agree": 2, "disagree": 0}, "on_each_pair's_order": {"agree": 0, "disagree": 1}}, "HSE06-D3(BJ) against r²SCAN+rVV10": {"on_each_member's_sign": {"agree": 2, "disagree": 0}, "on_each_pair's_order": {"agree": 0, "disagree": 0, "too_close_to_tell": 1}, "mean_difference": 0.03, "mean_absolute_difference_as_percent_of_the_mean_size": 17.6, "mean_absolute_difference_in_changes_between_members_as_percent_of_their_mean_size": 100.0}, "rev-vdW-DF2 against r²SCAN+rVV10": {"on_each_member's_sign": {"agree": 2, "disagree": 0}, "on_each_pair's_order": {"agree": 1, "disagree": 0}, "mean_difference": -0.05, "mean_absolute_difference_as_percent_of_the_mean_size": 29.4, "mean_absolute_difference_in_changes_between_members_as_percent_of_their_mean_size": 166.7}, "ωB97M-V against r²SCAN+rVV10": {"on_each_member's_sign": {"agree": 2, "disagree": 0}, "on_each_pair's_order": {"agree": 0, "disagree": 1}, "mean_difference": 0.03, "mean_absolute_difference_as_percent_of_the_mean_size": 35.3, "mean_absolute_difference_in_changes_between_members_as_percent_of_their_mean_size": 200.0}, "RPBE against r²SCAN+rVV10": {"on_each_member's_sign": {"agree": 2, "disagree": 0}, "on_each_pair's_order": {"agree": 1, "disagree": 0}, "mean_difference": -0.07, "mean_absolute_difference_as_percent_of_the_mean_size": 41.2, "mean_absolute_difference_in_changes_between_members_as_percent_of_their_mean_size": 100.0}}}, {"quantity": "the largest rise on the whole way from the reactants to the products, any desorption included, in eV", "methods_and_checks": ["Plane-wave PAW DFT on slabs in the DFT code, with no zero-point terms. A learned potential proposed the structures, r²SCAN+rVV10 converged them, and any other method is a single point on those. This sort of step missed our check against measurements. Against 4 measured apparent activation energies, of silanes with silica's OH and of water with Al–CH₃, with zero-point terms added, r²SCAN+rVV10 was off by 0.27 eV on average (31% of their mean size), and too low in 2. On the same structures the error was 0.26 eV (30%) in HSE06-D3(BJ), 0.28 eV (33%) in rev-vdW-DF2, 0.48 eV (56%) in RPBE. Of 5 differences over 0.3 eV between those cases, r²SCAN+rVV10 had the right sign in 3, and was off by 0.45 eV (55%) on average. One reference was measured in supercritical CO₂, and one is our slope through two measured rates. No barrier of a metal precursor, or on a nitride, was checked. As a rough test of energies, one molecule's ligand exchanges in r²SCAN+rVV10 released this share of a whole cycle's measured heat, which includes the film's condensation: 72% for Al₂O₃. RPBE has no dispersion term, so can put a state that dispersion binds, as it does a large adsorbed molecule, far too high. The methods' agreement is therefore also counted without it."], "members": [{"member": "Zr(NMe₂)₄", "note": "Its own record lists a doubt.", "r²SCAN+rVV10": 0.14, "HSE06-D3(BJ)": 0.2, "rev-vdW-DF2": 0.04, "RPBE": 2.03, "ωB97M-V": 0.23}, {"member": "ZrCp(NMe₂)₃", "note": "Its own record lists a doubt.", "r²SCAN+rVV10": 0.2, "HSE06-D3(BJ)": 0.2, "rev-vdW-DF2": 0.2, "RPBE": 0.98, "ωB97M-V": 0.17}], "agreement": {"margin": 0.03, "all methods but RPBE": {"on_each_member's_sign": {"agree": 2, "disagree": 0}, "on_each_pair's_order": {"agree": 0, "disagree": 1}}, "all methods": {"on_each_member's_sign": {"agree": 2, "disagree": 0}, "on_each_pair's_order": {"agree": 0, "disagree": 1}}, "HSE06-D3(BJ) against r²SCAN+rVV10": {"on_each_member's_sign": {"agree": 2, "disagree": 0}, "on_each_pair's_order": {"agree": 0, "disagree": 0, "too_close_to_tell": 1}, "mean_difference": 0.03, "mean_absolute_difference_as_percent_of_the_mean_size": 17.6, "mean_absolute_difference_in_changes_between_members_as_percent_of_their_mean_size": 100.0}, "rev-vdW-DF2 against r²SCAN+rVV10": {"on_each_member's_sign": {"agree": 2, "disagree": 0}, "on_each_pair's_order": {"agree": 1, "disagree": 0}, "mean_difference": -0.05, "mean_absolute_difference_as_percent_of_the_mean_size": 29.4, "mean_absolute_difference_in_changes_between_members_as_percent_of_their_mean_size": 166.7}, "ωB97M-V against r²SCAN+rVV10": {"on_each_member's_sign": {"agree": 2, "disagree": 0}, "on_each_pair's_order": {"agree": 0, "disagree": 1}, "mean_difference": 0.03, "mean_absolute_difference_as_percent_of_the_mean_size": 35.3, "mean_absolute_difference_in_changes_between_members_as_percent_of_their_mean_size": 200.0}, "RPBE against r²SCAN+rVV10": {"on_each_member's_sign": {"agree": 2, "disagree": 0}, "on_each_pair's_order": {"agree": 0, "disagree": 1}, "mean_difference": 1.33, "mean_absolute_difference_as_percent_of_the_mean_size": 785.3, "mean_absolute_difference_in_changes_between_members_as_percent_of_their_mean_size": 1850.0}}}, {"quantity": "the saddle's energy from the gas, in eV", "methods_and_checks": ["Plane-wave PAW DFT on slabs in the DFT code, with no zero-point terms. A learned potential proposed the structures, r²SCAN+rVV10 converged them, and any other method is a single point on those. This sort of step missed our check against measurements. Against 4 measured apparent activation energies, of silanes with silica's OH and of water with Al–CH₃, with zero-point terms added, r²SCAN+rVV10 was off by 0.27 eV on average (31% of their mean size), and too low in 2. On the same structures the error was 0.26 eV (30%) in HSE06-D3(BJ), 0.28 eV (33%) in rev-vdW-DF2, 0.48 eV (56%) in RPBE. Of 5 differences over 0.3 eV between those cases, r²SCAN+rVV10 had the right sign in 3, and was off by 0.45 eV (55%) on average. One reference was measured in supercritical CO₂, and one is our slope through two measured rates. No barrier of a metal precursor, or on a nitride, was checked. As a rough test of energies, one molecule's ligand exchanges in r²SCAN+rVV10 released this share of a whole cycle's measured heat, which includes the film's condensation: 72% for Al₂O₃. RPBE has no dispersion term, so can put a state that dispersion binds, as it does a large adsorbed molecule, far too high. The methods' agreement is therefore also counted without it."], "members": [{"member": "Zr(NMe₂)₄", "note": "Its own record lists a doubt.", "r²SCAN+rVV10": -1.64, "HSE06-D3(BJ)": -1.61, "rev-vdW-DF2": -1.12, "RPBE": 1.41, "ωB97M-V": -1.66}, {"member": "ZrCp(NMe₂)₃", "note": "Its own record lists a doubt.", "r²SCAN+rVV10": -0.91, "HSE06-D3(BJ)": -1.04, "rev-vdW-DF2": -0.68, "RPBE": 0.74, "ωB97M-V": -0.99}], "agreement": {"margin": 0.03, "all methods but RPBE": {"on_each_member's_sign": {"agree": 2, "disagree": 0}, "on_each_pair's_order": {"agree": 1, "disagree": 0}}, "all methods": {"on_each_member's_sign": {"agree": 0, "disagree": 2}, "on_each_pair's_order": {"agree": 0, "disagree": 1}}, "HSE06-D3(BJ) against r²SCAN+rVV10": {"on_each_member's_sign": {"agree": 2, "disagree": 0}, "on_each_pair's_order": {"agree": 1, "disagree": 0}, "mean_difference": -0.05, "mean_absolute_difference_as_percent_of_the_mean_size": 6.3, "mean_absolute_difference_in_changes_between_members_as_percent_of_their_mean_size": 21.9}, "rev-vdW-DF2 against r²SCAN+rVV10": {"on_each_member's_sign": {"agree": 2, "disagree": 0}, "on_each_pair's_order": {"agree": 1, "disagree": 0}, "mean_difference": 0.375, "mean_absolute_difference_as_percent_of_the_mean_size": 29.4, "mean_absolute_difference_in_changes_between_members_as_percent_of_their_mean_size": 39.7}, "ωB97M-V against r²SCAN+rVV10": {"on_each_member's_sign": {"agree": 2, "disagree": 0}, "on_each_pair's_order": {"agree": 1, "disagree": 0}, "mean_difference": -0.05, "mean_absolute_difference_as_percent_of_the_mean_size": 3.9, "mean_absolute_difference_in_changes_between_members_as_percent_of_their_mean_size": 8.2}, "RPBE against r²SCAN+rVV10": {"on_each_member's_sign": {"agree": 0, "disagree": 2}, "on_each_pair's_order": {"agree": 0, "disagree": 1}, "mean_difference": 2.35, "mean_absolute_difference_as_percent_of_the_mean_size": 184.3, "mean_absolute_difference_in_changes_between_members_as_percent_of_their_mean_size": 191.8}}}, {"quantity": "the adsorption energy, in eV", "methods_and_checks": ["Plane-wave PAW DFT on slabs in the DFT code, with no zero-point terms. A learned potential proposed the structures, r²SCAN+rVV10 converged them, and any other method is a single point on those. This sort of step missed our check against measurements. Against 4 measured apparent activation energies, of silanes with silica's OH and of water with Al–CH₃, with zero-point terms added, r²SCAN+rVV10 was off by 0.27 eV on average (31% of their mean size), and too low in 2. On the same structures the error was 0.26 eV (30%) in HSE06-D3(BJ), 0.28 eV (33%) in rev-vdW-DF2, 0.48 eV (56%) in RPBE. Of 5 differences over 0.3 eV between those cases, r²SCAN+rVV10 had the right sign in 3, and was off by 0.45 eV (55%) on average. One reference was measured in supercritical CO₂, and one is our slope through two measured rates. No barrier of a metal precursor, or on a nitride, was checked. As a rough test of energies, one molecule's ligand exchanges in r²SCAN+rVV10 released this share of a whole cycle's measured heat, which includes the film's condensation: 72% for Al₂O₃. RPBE has no dispersion term, so can put a state that dispersion binds, as it does a large adsorbed molecule, far too high. The methods' agreement is therefore also counted without it."], "members": [{"member": "Zr(NMe₂)₄", "note": "Its own record lists a doubt.", "r²SCAN+rVV10": -1.79, "HSE06-D3(BJ)": -1.81, "rev-vdW-DF2": -1.16, "RPBE": 2.03, "ωB97M-V": -1.89}, {"member": "ZrCp(NMe₂)₃", "note": "Its own record lists a doubt.", "r²SCAN+rVV10": -1.1, "HSE06-D3(BJ)": -1.25, "rev-vdW-DF2": -0.88, "RPBE": 0.57, "ωB97M-V": -1.15}], "agreement": {"margin": 0.03, "all methods but RPBE": {"on_each_member's_sign": {"agree": 2, "disagree": 0}, "on_each_pair's_order": {"agree": 1, "disagree": 0}}, "all methods": {"on_each_member's_sign": {"agree": 0, "disagree": 2}, "on_each_pair's_order": {"agree": 0, "disagree": 1}}, "HSE06-D3(BJ) against r²SCAN+rVV10": {"on_each_member's_sign": {"agree": 2, "disagree": 0}, "on_each_pair's_order": {"agree": 1, "disagree": 0}, "mean_difference": -0.085, "mean_absolute_difference_as_percent_of_the_mean_size": 5.9, "mean_absolute_difference_in_changes_between_members_as_percent_of_their_mean_size": 18.8}, "rev-vdW-DF2 against r²SCAN+rVV10": {"on_each_member's_sign": {"agree": 2, "disagree": 0}, "on_each_pair's_order": {"agree": 1, "disagree": 0}, "mean_difference": 0.425, "mean_absolute_difference_as_percent_of_the_mean_size": 29.4, "mean_absolute_difference_in_changes_between_members_as_percent_of_their_mean_size": 59.4}, "ωB97M-V against r²SCAN+rVV10": {"on_each_member's_sign": {"agree": 2, "disagree": 0}, "on_each_pair's_order": {"agree": 1, "disagree": 0}, "mean_difference": -0.075, "mean_absolute_difference_as_percent_of_the_mean_size": 5.2, "mean_absolute_difference_in_changes_between_members_as_percent_of_their_mean_size": 7.2}, "RPBE against r²SCAN+rVV10": {"on_each_member's_sign": {"agree": 0, "disagree": 2}, "on_each_pair's_order": {"agree": 0, "disagree": 1}, "mean_difference": 2.75, "mean_absolute_difference_as_percent_of_the_mean_size": 190.0, "mean_absolute_difference_in_changes_between_members_as_percent_of_their_mean_size": 311.6}}}, {"quantity": "the reaction energy, in eV", "methods_and_checks": ["Plane-wave PAW DFT on slabs in the DFT code, with no zero-point terms. A learned potential proposed the structures, r²SCAN+rVV10 converged them, and any other method is a single point on those. This sort of step missed our check against measurements. Against 4 measured apparent activation energies, of silanes with silica's OH and of water with Al–CH₃, with zero-point terms added, r²SCAN+rVV10 was off by 0.27 eV on average (31% of their mean size), and too low in 2. On the same structures the error was 0.26 eV (30%) in HSE06-D3(BJ), 0.28 eV (33%) in rev-vdW-DF2, 0.48 eV (56%) in RPBE. Of 5 differences over 0.3 eV between those cases, r²SCAN+rVV10 had the right sign in 3, and was off by 0.45 eV (55%) on average. One reference was measured in supercritical CO₂, and one is our slope through two measured rates. No barrier of a metal precursor, or on a nitride, was checked. As a rough test of energies, one molecule's ligand exchanges in r²SCAN+rVV10 released this share of a whole cycle's measured heat, which includes the film's condensation: 72% for Al₂O₃. RPBE has no dispersion term, so can put a state that dispersion binds, as it does a large adsorbed molecule, far too high. The methods' agreement is therefore also counted without it."], "members": [{"member": "Zr(NMe₂)₄", "note": "Its own record lists a doubt.", "r²SCAN+rVV10": -2.94, "HSE06-D3(BJ)": -3.06, "rev-vdW-DF2": -2.41, "RPBE": -0.25, "ωB97M-V": -3.14}, {"member": "ZrCp(NMe₂)₃", "note": "Its own record lists a doubt. In RPBE another of its products lies lower.", "r²SCAN+rVV10": -1.72, "HSE06-D3(BJ)": -1.9, "rev-vdW-DF2": -1.41, "RPBE": -0.14, "ωB97M-V": -1.89}], "agreement": {"margin": 0.03, "all methods but RPBE": {"on_each_member's_sign": {"agree": 2, "disagree": 0}, "on_each_pair's_order": {"agree": 1, "disagree": 0}}, "all methods": {"on_each_member's_sign": {"agree": 2, "disagree": 0}, "on_each_pair's_order": {"agree": 1, "disagree": 0}}, "HSE06-D3(BJ) against r²SCAN+rVV10": {"on_each_member's_sign": {"agree": 2, "disagree": 0}, "on_each_pair's_order": {"agree": 1, "disagree": 0}, "mean_difference": -0.15, "mean_absolute_difference_as_percent_of_the_mean_size": 6.4, "mean_absolute_difference_in_changes_between_members_as_percent_of_their_mean_size": 4.9}, "rev-vdW-DF2 against r²SCAN+rVV10": {"on_each_member's_sign": {"agree": 2, "disagree": 0}, "on_each_pair's_order": {"agree": 1, "disagree": 0}, "mean_difference": 0.42, "mean_absolute_difference_as_percent_of_the_mean_size": 18.0, "mean_absolute_difference_in_changes_between_members_as_percent_of_their_mean_size": 18.0}, "ωB97M-V against r²SCAN+rVV10": {"on_each_member's_sign": {"agree": 2, "disagree": 0}, "on_each_pair's_order": {"agree": 1, "disagree": 0}, "mean_difference": -0.185, "mean_absolute_difference_as_percent_of_the_mean_size": 7.9, "mean_absolute_difference_in_changes_between_members_as_percent_of_their_mean_size": 2.5}, "RPBE against r²SCAN+rVV10": {"on_each_member's_sign": {"agree": 2, "disagree": 0}, "on_each_pair's_order": {"agree": 1, "disagree": 0}, "mean_difference": 2.13, "mean_absolute_difference_as_percent_of_the_mean_size": 91.6, "mean_absolute_difference_in_changes_between_members_as_percent_of_their_mean_size": 91.0}}}]}